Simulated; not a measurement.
{"formula": "GaVO4", "space_group": "Pnc2", "property": "spin–orbit splittings at the band edges", "method": {"name": "r²SCAN with spin–orbit coupling", "program": "dft", "known_error": "In our tests on 11 semiconductors with no atom heavier than tellurium, r²SCAN's split-off energies were typically 5% under the measured ones (in Carrier and Wei, arXiv:cond-mat/0403409), while its gaps are usually too narrow, and its spin splittings have had only one test against measurement (Sakano et al., arXiv:1205.3005)."}, "notes": ["The bands, and so the gap, were made self-consistent with spin–orbit coupling, with no atom moved.", "Coordinates of k are in the reciprocal axes of the conventional cell.", "The remaining notes are on the crystal's structure and ground state.", "In our tests on thirteen oxides of pentavalent V, the gap in r²SCAN was from 13% narrower than the measured one to 30% wider, and more often wider."], "values": {"r²SCAN_gap_without_the_coupling_eV": 2.31, "r²SCAN_gap_with_the_coupling_eV": 2.3, "valence_top_at": "near k = (0.17, 0.08, 0)", "conduction_bottom_at": "near k = (0.24, 0.31, 0)", "valence_spin_splitting_meV": 8, "conduction_spin_splitting_meV": 32}, "structure": {"cell": {"a": 4.766, "b": 4.408, "c": 5.573}, "sites": [["Ga", "2a", 0, 0, 0], ["V", "2b", 0.5, 0, 0.3549], ["O", "4c", 0.1861, 0.2186, 0.2766], ["O", "4c", 0.3393, 0.7435, 0.5409]], "relaxed_in": "r²SCAN", "starting_structure": "a calculated one from the Alexandria database"}, "ground_state": {"method": "r²SCAN", "program": "dft", "energy_above_hull_meV_per_atom": 43, "magnetic_order": "none"}, "notes_on_the_results": {"notes": ["Without the coupling, neither edge is a threefold level that lies clear of the other bands, so no split-off energy is given.", "Spins at the valence edge: the band's two branches lie 8.3 meV apart. The edge is a valley away from the k-points at which time reversal makes them meet, so it has no linear coefficient.", "Spins at the conduction edge: the band's two branches lie 32 meV apart. The edge is a valley away from the k-points at which time reversal makes them meet, so it has no linear coefficient.", "The remaining notes are on the crystal's structure and ground state.", "The crystal lies 43 meV per atom above another structure of this formula, one built by analogy with a form of InVO₄, in space group Cmcm."]}, "run_times": {"this_property": ["r²SCAN+SOC single point with band energies (12 atoms, 72 k-points, with a search for the band edges over many further k-points): 21 s on 16 vCPUs (AMD EPYC)."]}}